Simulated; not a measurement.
{"material": "amorphous Si₄₀Al₃₈B₂₂ oxynitride with 17% N", "family": "silicate glasses and oxynitrides", "design": {"base": "Si", "second": "B", "second_percent": 22, "third": "Al", "third_percent": 38, "fourth": null, "fourth_percent": 0, "nitrogen": 17}, "nominal_atomic_percent": {"Al": 14.8, "B": 8.57, "N": 10.38, "O": 50.66, "Si": 15.58}, "method": "One cell of this glass, which learned potentials quenched from the melt and DFT then relaxed. One cell's values scatter about the glass's. Springs kept the hot anions from pairing. So fast a quench leaves more disorder than a real glass has, and the composition may really crystallise or unmix. VASP then calculated the cells in r²SCAN+rVV10 at one k-point, without spin. A cell counts as relaxed if no force is over 0.15 eV/Å. A learned potential proposes how the ions follow a strain or a field, and directions in which it slides are pinned. That can leave one cell's modulus a fifth too high. The moduli are Voigt's averages, an upper bound. Neighbours are counted within 1.32 times the cation's usual distance to its three nearest anions, and their means are over the cations. The mean bond length averages each kind of bond's median. The formation energy is from the elements' crystals and molecules, whose runs had their own cutoff and k-meshes, with no correction. The electrons' responses are plain r²SCAN's. The spectrum is of independent electrons on a finer mesh, with the empty bands raised by HSE06's shift. Tauc's line is fitted where α is 30,000 to 200,000 per cm, and no gap is given where it ends well below the cells' lowest transitions. The index is at 633 nm, from ε∞ in a finite field, with that spectrum's dispersion.", "check_against_measurements": {"summary": "Against measurements on dense films and bulk glasses of oxides and oxynitrides, this method's mean error, and its root-mean-square error in a change, were: density 1% low and 5% (45 cases); Young's modulus 18% low and 21% (29 cases); index 1% high and 3% (34 cases); dielectric constant κ 3% low and 37% (76 cases); Tauc gap 13% low and 23% (31 cases, and 1 with no value). Over amorphous materials of all sorts, they were 1% high and 2% for 50 bond lengths, and 1% high and 13% for 53 coordination numbers. No formation energy or thermal conductivity was compared.", "properties": {"density": {"bar": "met", "least_change_taken_as_resolved": "12%"}, "Young's modulus": {"bar": "missed, with an error in a change of 21% (23% among films), against a bar of 11% and 64% for predicting no change", "least_change_taken_as_resolved": "26%"}, "refractive index": {"bar": "missed, with an error in a change of 4.1% among films, against a bar of 3.5% and 19% for predicting no change", "least_change_taken_as_resolved": "7%"}, "dielectric constant κ": {"bar": "missed, with an error in a change of 37% (45% among films), against a bar of 15% and 90% for predicting no change", "least_change_taken_as_resolved": "57%"}, "Tauc gap": {"bar": "missed, with an error in a change of 23%, against a bar of 9% and 39% for predicting no change", "least_change_taken_as_resolved": "26%"}, "mean bond length": {"bar": "missed, with an error in a change of 2.7% among films, against a bar of 2% and 22% for predicting no change", "least_change_taken_as_resolved": "4%"}, "mean coordination number": {"bar": "missed, with an error in a change of 13% (15% among films), against a bar of 10% and 69% for predicting no change", "least_change_taken_as_resolved": "17%"}}}, "caution": "Some of these results are doubtful; see the notes after them.", "atoms_in_the_cell": {"Al": 14, "B": 8, "N": 10, "O": 50, "Si": 16}, "density_g_per_cm3": 2.648, "youngs_modulus_gpa": 100.811, "mean_coordination": 4.0, "mean_bond_length_angstrom": 1.696, "formation_energy_ev_per_atom": -2.577, "static_dielectric_constant": 5.829, "refractive_index": 1.638, "tauc_gap_ev": 5.809, "bulk_modulus_gpa": 74.954, "shear_modulus_gpa": 39.508, "electronic_dielectric_constant": 2.643, "hse06_gap_between_levels_at_gamma_ev": 5.213, "failures": [], "structure_from_the_learned_potential": {"cubic_cell_side_angstrom": 10.556, "positions_angstrom": {"Al": [[10.472, 8.065, 8.714], [0.62, 7.279, 4.533], [8.161, 9.072, 3.675], [5.591, 6.696, 3.417], [6.624, 0.102, 5.579], [4.25, 3.428, 10.232], [5.355, 0.957, 8.639], [0.802, 4.224, 5.182], [6.697, 3.593, 9.747], [8.936, 2.859, 7.047], [6.032, 7.324, 6.169], [10.443, 8.557, 1.575], [10.157, 4.902, 8.574], [7.837, 6.926, 1.99]], "B": [[8.632, 8.21, 5.673], [1.944, 8.635, 6.73], [2.761, 1.234, 9.176], [5.623, 4.674, 1.97], [1.853, 4.745, 0.147], [10.373, 1.445, 5.053], [6.561, 2.576, 7.013], [7.525, 3.212, 4.754]], "N": [[0.612, 4.991, 10.35], [3.202, 9.87, 3.565], [7.989, 7.041, 6.101], [5.225, 2.103, 7.161], [3.801, 0.225, 9.368], [2.798, 9.764, 6.343], [1.558, 0.974, 8.305], [1.821, 7.395, 5.947], [4.803, 0.807, 4.754], [7.42, 2.23, 5.842]], "O": [[1.988, 4.315, 3.923], [7.719, 4.554, 4.947], [4.439, 4.693, 2.735], [0.42, 6.445, 8.052], [5.616, 6.947, 7.781], [7.586, 2.761, 3.462], [7.327, 3.141, 8.015], [5.467, 9.24, 0.128], [9.043, 9.031, 8.392], [9.71, 8.277, 4.761], [7.858, 0.429, 9.852], [5.088, 6.496, 5.014], [4.38, 3.535, 4.991], [1.545, 4.669, 6.662], [9.178, 4.691, 6.989], [3.112, 6.138, 8.12], [7.145, 7.653, 3.505], [4.827, 7.531, 2.104], [5.593, 2.199, 9.836], [8.558, 1.08, 1.679], [4.533, 0.612, 1.592], [1.246, 7.814, 2.889], [5.67, 4.014, 0.807], [3.044, 4.54, 0.48], [10.232, 1.344, 10.279], [10.291, 3.13, 8.321], [6.771, 0.029, 7.622], [7.262, 0.102, 3.704], [9.622, 1.048, 4.008], [8.004, 9.44, 5.611], [1.21, 8.847, 7.853], [10.294, 2.777, 5.507], [8.844, 8.681, 2.122], [8.187, 3.056, 10.497], [4.499, 6.858, 10.163], [8.919, 5.719, 9.561], [10.484, 7.695, 10.525], [6.6, 5.473, 2.489], [2.708, 1.898, 6.079], [9.399, 6.138, 1.731], [10.223, 5.67, 4.845], [5.143, 4.586, 9.03], [5.416, 9.095, 5.613], [2.864, 2.475, 9.668], [6.991, 7.215, 0.523], [2.969, 9.15, 0.969], [0.565, 0.539, 5.717], [0.821, 9.985, 1.914], [3.27, 2.25, 3.033], [9.312, 1.038, 7.779]], "Si": [[3.471, 3.763, 3.644], [4.635, 6.141, 8.733], [4.139, 10.119, 0.342], [1.89, 0.626, 6.675], [8.235, 10.403, 8.389], [9.916, 6.055, 0.227], [0.082, 1.604, 8.754], [1.835, 6.166, 7.148], [2.157, 9.198, 2.385], [4.006, 0.806, 3.107], [8.235, 1.311, 3.195], [8.728, 5.578, 5.705], [8.661, 1.561, 0.169], [5.461, 7.679, 0.616], [4.282, 2.146, 5.791], [3.985, 9.792, 5.117]]}}, "structure_relaxed_by_dft": {"cubic_cell_side_angstrom": 10.514, "positions_angstrom": {"Al": [[10.443, 8.026, 8.682], [0.619, 7.243, 4.498], [8.15, 9.042, 3.675], [5.566, 6.669, 3.423], [6.607, 0.123, 5.551], [4.241, 3.405, 10.2], [5.346, 0.946, 8.597], [0.774, 4.2, 5.142], [6.682, 3.591, 9.713], [8.895, 2.843, 7.014], [6.013, 7.317, 6.154], [10.403, 8.523, 1.566], [10.11, 4.876, 8.538], [7.813, 6.902, 2.004]], "B": [[8.616, 8.203, 5.682], [1.951, 8.588, 6.7], [2.753, 1.22, 9.137], [5.615, 4.662, 1.97], [1.85, 4.717, 0.166], [10.315, 1.417, 5.032], [6.523, 2.573, 6.984], [7.476, 3.21, 4.73]], "N": [[0.604, 4.946, 10.322], [3.194, 9.839, 3.537], [7.962, 7.036, 6.102], [5.188, 2.107, 7.135], [3.793, 0.213, 9.309], [2.808, 9.716, 6.314], [1.555, 0.963, 8.264], [1.813, 7.356, 5.908], [4.787, 0.819, 4.725], [7.376, 2.218, 5.812]], "O": [[1.957, 4.316, 3.88], [7.653, 4.554, 4.933], [4.427, 4.708, 2.732], [0.413, 6.41, 8.017], [5.598, 6.945, 7.766], [7.535, 2.762, 3.432], [7.298, 3.134, 7.987], [5.473, 9.206, 0.119], [9.009, 8.98, 8.358], [9.677, 8.253, 4.729], [7.827, 0.419, 9.816], [5.06, 6.469, 5.018], [4.348, 3.54, 4.968], [1.525, 4.631, 6.622], [9.138, 4.67, 6.957], [3.095, 6.096, 8.091], [7.115, 7.628, 3.516], [4.81, 7.51, 2.108], [5.583, 2.189, 9.794], [8.519, 1.057, 1.671], [4.525, 0.618, 1.567], [1.242, 7.774, 2.854], [5.663, 3.987, 0.816], [3.048, 4.523, 0.49], [10.204, 1.322, 10.243], [10.25, 3.117, 8.29], [6.733, 0.033, 7.597], [7.206, 0.094, 3.682], [9.561, 1.026, 3.986], [8.002, 9.443, 5.604], [1.227, 8.801, 7.833], [10.236, 2.752, 5.483], [8.803, 8.641, 2.11], [8.173, 3.051, 10.463], [4.462, 6.839, 10.133], [8.868, 5.674, 9.537], [10.442, 7.651, 10.485], [6.592, 5.459, 2.493], [2.673, 1.888, 6.027], [9.371, 6.099, 1.757], [10.162, 5.652, 4.818], [5.133, 4.575, 9.004], [5.418, 9.069, 5.587], [2.845, 2.455, 9.653], [6.968, 7.165, 0.526], [2.965, 9.11, 0.944], [0.543, 0.505, 5.695], [0.819, 9.958, 1.892], [3.265, 2.261, 2.995], [9.269, 1.031, 7.744]], "Si": [[3.447, 3.772, 3.619], [4.615, 6.123, 8.702], [4.136, 10.078, 0.322], [1.88, 0.604, 6.638], [8.198, 10.349, 8.354], [9.872, 6.01, 0.244], [0.088, 1.596, 8.719], [1.825, 6.126, 7.109], [2.156, 9.161, 2.359], [3.998, 0.815, 3.08], [8.177, 1.305, 3.176], [8.673, 5.57, 5.687], [8.633, 1.55, 0.172], [5.445, 7.649, 0.616], [4.249, 2.15, 5.768], [3.984, 9.752, 5.085]]}}, "notes_on_the_results": {"known_limit": "Over the 6 cells of amorphous Si₄₀Al₃₈B₂₂ oxynitride with 17% N, 5 of the 51 B atoms have only two neighbours. The learned potential's fast quench often leaves such atoms, so boron's coordination here, and the properties that depend on it, needn't be a real glass's."}, "run_times": ["melt and quench on the learned potential PET-MAD-S 1.6 (with VASP's single points, to correct its pressure), 6 runs (95 to 100 atoms): 3,461 to 10,637 s each on 4 vCPUs (AMD EPYC, Intel Xeon).", "r²SCAN+rVV10 relaxation in VASP, 6 runs (95 to 100 atoms): 188 to 538 s each on 16 vCPUs (AMD EPYC, Intel Xeon).", "r²SCAN response to a field in VASP, 4 runs (98 to 100 atoms): 598 to 1,858 s each on 16 vCPUs (AMD EPYC, Intel Xeon).", "r²SCAN+rVV10 force constants in VASP, 4 runs (98 to 100 atoms): 339 to 688 s each on 16 vCPUs (AMD EPYC, Intel Xeon).", "r²SCAN+rVV10 elastic constants in VASP, 6 runs (95 to 100 atoms): 584 to 1,063 s each on 16 vCPUs (AMD EPYC, Intel Xeon).", "HSE06 levels in VASP, 4 runs (98 to 100 atoms): 77 to 143 s each on 16 vCPUs (AMD EPYC, Intel Xeon).", "r²SCAN optical spectrum in VASP, 4 runs (98 to 100 atoms): 323 to 842 s each on 16 vCPUs (AMD EPYC, Intel Xeon).", "r²SCAN response to a field in VASP (again, by damped steps, as the Born charges had missed their sum rule), 2 runs (100 atoms): 1,037 to 1,159 s each on 16 vCPUs (AMD EPYC, Intel Xeon)."]}